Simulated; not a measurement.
{"formula": "V6NiSi", "space_group": "Pm-3", "property": "electric field gradients and quadrupole couplings", "method": {"name": "r²SCAN", "program": "dft", "known_error": "In our tests on 74 crystals, none a known magnet or with a U, 83 quadrupole couplings lay typically 10% from the measured ones, but small ones can be far off, and in four salts with nearly degenerate d orbitals Fe's Mössbauer splittings were mostly 1.6 to 3 times too large."}, "notes": ["The gradients are for atoms at rest. Vzz is the tensor's principal value of largest size. A coupling is the size of eQVzz/h, for the isotope's tabulated quadrupole moment Q (Stone, IAEA, INDC(NDS)-0833, 2021).", "The gradients are those of the magnetic state, whose order, uneven filling of the orbitals or slight distortion can give a site a gradient or an asymmetry that the structure's symmetry forbids. Where it makes a site's atoms differ, the largest is given. An NQR line leaves out the hyperfine field of that order, which would split it."], "caution": "The crystal's structure or ground state is in some doubt; see the notes after the results.", "structure": {"cell": {"a": 4.66}, "sites": [["V", "6f", 0.2481, 0, 0.5], ["Ni", "1a", 0, 0, 0], ["Si", "1b", 0.5, 0.5, 0.5]], "relaxed_in": "r²SCAN", "starting_structure": "a calculated one from the Open Quantum Materials Database"}, "values": {"sites": {"V": {"Vzz_1e21_V_per_m2": 3.12, "asymmetry": 0.47, "Vzz_axis": "along ⟨100⟩ (towards a neighbouring V)", "isotope": "51V", "quadrupole_coupling_size_MHz": 3.92, "highest_NQR_line_MHz": 0.821}, "Ni": {"Vzz_1e21_V_per_m2": 0.0}, "Si": {"Vzz_1e21_V_per_m2": 0.0}}}, "ground_state": {"method": "r²SCAN", "program": "dft", "energy_above_hull_meV_per_atom": 26, "magnetic_order": "ferromagnetic"}, "notes_on_the_results": {"notes": ["By Löwdin's projections, V's d orbitals hold 4.06 electrons, and dxy + dx²−y² − (dxz + dyz)/2 − dz² is −0.23, with z along the axis of Vzz. These counts move charge from anions to cations, so they compare only between sites with like neighbours, and to about 0.03 electron. A positive imbalance makes Vzz more positive, but uneven p orbitals, which aren't counted, often outweigh it.", "The remaining notes are on the crystal's structure and ground state.", "DFT often gives a metal weak moments that the real one lacks, so this one's may not be real."]}, "run_times": {"this_property": ["r²SCAN single point with electric field gradients, 2 runs (8 atoms, spin-polarised): 23 s (2,000 k-points) and 34 s (4,000 k-points) on 16 vCPUs (AMD EPYC).", "r²SCAN single point (8 atoms, 864 k-points, spin-polarised): 42 s on 4 vCPUs (AMD EPYC).", "Together these used 18 vCPU-minutes."]}}